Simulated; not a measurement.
{"formula": "Fe3Si", "space_group": "Fm-3m", "property": "the elastic constants, and the bulk, shear and Young's moduli", "method": {"name": "small strains, starting from the crystal as relaxed in optB86b-vdW", "program": "VASP 6.6.1", "run_in": "optB86b-vdW", "as_run": ["VASP strained the relaxed crystal, in optB86b-vdW."], "in_general": "The cell is strained slightly along each independent direction, its atoms are relaxed, and the elastic constants are read from the stresses, in the ground state's own method and magnetic order. The moduli are Hill's means for a dense polycrystal at 0 K. They say how a perfect crystal gives at first, and nothing of when it yields or breaks. Our DFT code, VASP or ABINIT gives the forces and stresses, and our own scripts fit the constants to them. Outside our DFT code they also relax the atoms, and they correct VASP's stress for its cutoff."}, "notes": ["VASP strained the relaxed crystal, in optB86b-vdW."], "structure": {"cell": {"a": 5.568}, "sites": [["Fe", "4a", 0, 0, 0], ["Fe", "8c", 0.25, 0.25, 0.25], ["Si", "4b", 0.5, 0.5, 0.5]], "relaxed_in": "optB86b-vdW", "starting_structure": "a measured one from the Crystallography Open Database"}, "values": {"bulk_modulus_in_GPa": 229, "shear_modulus_in_GPa": 103, "Young's_modulus_in_GPa": 269}, "notes_on_the_results": {"notes": ["Elastic constants in GPa (atoms relaxed under strains of about 2%): C₁₁ = 307, C₁₂ = 190, C₄₄ = 151.", "A polycrystal, by Hill's mean: bulk modulus 229 GPa, shear modulus 103 GPa, Young's modulus 269 GPa, Poisson's ratio 0.30."]}, "run_times": {"this_calculation": ["The learned potential PET-OMat, finite-difference Hessian to precondition DFT's relaxation, 3 runs (4 atoms): 1 to 11 s each on 4 vCPUs (AMD EPYC), summing to 23 s.", "VASP, optB86b-vdW relaxation in a fixed cell for the elastic constants, 3 runs (4 atoms, 19×19×19 k-mesh, spin-polarised): from 2.0 min (1 step) to 24 min (2 steps) on 16 vCPUs, summing to 45 min.", "Together these used 12 vCPU-hours."]}}